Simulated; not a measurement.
{"formula": "Ta5Mo3", "space_group": "C2/m", "property": "optical response and colour of a metal", "method": {"name": "r²SCAN", "program": "dft", "known_error": "In our tests on 21 metals, its reflectance near 633 nm missed the measured one by 4 percentage points in the median, but by 19 to 28 in copper, TiN and AuAl₂, and in an earlier test by 38 in VN."}, "notes": ["The spectrum is that of independent particles, without local fields or spin–orbit coupling. The free electrons' damping isn't calculated, but taken as 0.1 eV. The transitions between bands are smeared by 0.1 eV, and their lifetimes, which would smooth peaks and dips, are left out.", "A reflectance is a flat surface's at normal incidence, and the colour is that of its mirror reflection in daylight. They and ε are means over polarisations. The film is free-standing and has that mean ε, and the sunlight is AM1.5G. The sphere is far smaller than the wavelength, and a value for a range is a mean over photon energy.", "The lowest plasmon is taken as the first energy at which ε₁ rises through zero with an ε₂ under 2, or under 5 if that zero is sharp. The strongest peak of energy loss can lie far higher. Over 8 eV ε₁ often grazes zero, so the plasmon can be many eV wide, and another zero could have counted. Its energy hasn't been tested against measurement."], "structure": {"cell": {"a": 10.292, "b": 3.221, "c": 9.259, "beta": 117.54}, "sites": [["Ta", "2a", 0, 0, 0], ["Ta", "4i", 0.2559, 0, 0.3725], ["Ta", "4i", 0.4957, 0, 0.2564], ["Mo", "2c", 0, 0, 0.5], ["Mo", "4i", 0.2531, 0, 0.8822]], "relaxed_in": "r²SCAN", "starting_structure": "a calculated one from the Alexandria database"}, "values": {"unscreened_plasma_energy_of_free_electrons_eV": 5.81, "least_unscreened_plasma_energy_over_polarisations_eV": 4.92, "polarisation_of_plasmon_and_onset": "in the direction in which the crystal conducts best", "lowest_plasmon_eV": 10.34, "interband_onset_eV": null, "reflectance_percent": {"450 nm": 53, "550 nm": 54, "633 nm": 56, "650 nm": 57}, "permittivity_at_633_nm": {"ε1": -0.97, "ε2": 22}, "interband_ε2": {"0.5 eV": 94, "0.75 eV": 45, "1 eV": 33, "1.25 eV": 33, "1.5 eV": 25, "2 eV": 22, "3 eV": 22, "5 eV": 17}, "plasmonic_quality_−ε1/ε2_at_633_nm": 0.04, "colour_CIELAB": {"L*": 79, "a*": 1, "b*": 1, "C*": 2}, "sunlight_absorbed_by_an_opaque_piece_percent": 36, "daylight_through_a_10_nm_film_percent": 20, "width_of_hyperbolic_range_eV": 0.0, "absorption_of_a_small_sphere_in_water_um2_per_um3": {"400 to 700 nm": 11, "700 to 1350 nm": 4.5}, "mean_interband_ε2_from_800_to_2500_nm": 40}, "ground_state": {"method": "r²SCAN", "program": "dft", "energy_above_hull_meV_per_atom": 14, "magnetic_order": "none"}, "notes_on_the_results": {"notes": ["The free electrons' plasma energy is 5.81 eV (6.9 along b, 5.5 at 51° from c and 4.9 at 23° from a). The plasmon is given for light polarised in the direction in which the crystal conducts best. That polarisation's ε₁ first rises through zero at 2.05 eV, but with an ε₂ of 22 that is too damped to count as a plasmon. The lowest zero that is sharp, or has little loss, is the plasmon at 10.34 eV.", "For light polarised in the direction in which the crystal conducts best, the ε₂ of the transitions between bands is already over 1 at 0.3 eV, the lowest energy that is looked at, so no onset is given. A clear window, in which it stays under 1 just above the plasmon, is looked for only where the plasmon lies under 5 eV.", "The absorption of a small sphere of it in water has no strong, clear peak between 0.5 and 5 eV, but rises to 31 μm² per μm³ by 5 eV. The sphere's plasmon needs ε₁ near −3.5 and a small ε₂.", "From 4.04 eV to 4.74 eV, ε₁ is negative for one polarisation and positive for another, and that is the widest of several such stretches. But to count as hyperbolic it has to be larger in size than ε₂ in both, and no such range is 0.05 eV wide. Within that stretch it comes nearest at 4.28 eV, where ε is −1.5 + 17i along b and 0.68 + 17i at 15° from a.", "The remaining notes are on the crystal's structure and ground state.", "Another structure of this formula, one from OQMD in space group P4/mmm, lies 14 meV per atom below the crystal."]}, "run_times": {"this_property": ["r²SCAN single point with independent-particle optics (8 atoms, 525 k-points, 137 bands, k·p interpolation between the k-points): 6.4 min on 4 vCPUs (Intel Xeon)."]}}